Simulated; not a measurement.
{"formula": "WMo3Se2S6", "space_group": "P3m1", "property": "spin–orbit splittings at the band edges", "method": {"name": "r²SCAN with spin–orbit coupling", "program": "dft", "known_error": "In our tests on 11 semiconductors with no atom heavier than tellurium, r²SCAN's split-off energies were typically 5% under the measured ones (in Carrier and Wei, arXiv:cond-mat/0403409), while its gaps are usually too narrow, and its spin splittings have had only one test against measurement (Sakano et al., arXiv:1205.3005)."}, "notes": ["The bands, and so the gap, were made self-consistent with spin–orbit coupling, with no atom moved."], "caution": "The crystal's structure or ground state is in some doubt; see the notes after the results.", "structure": {"cell": {"a": 3.203, "c": 25.244}, "sites": [["W", "1a", 0, 0, 0], ["Mo", "1a", 0, 0, 0.4912], ["Mo", "1b", "1/3", "2/3", 0.2458], ["Mo", "1b", "1/3", "2/3", 0.7452], ["Se", "1a", 0, 0, 0.6781], ["Se", "1a", 0, 0, 0.8123], ["S", "1a", 0, 0, 0.1846], ["S", "1a", 0, 0, 0.3071], ["S", "1b", "1/3", "2/3", 0.0615], ["S", "1b", "1/3", "2/3", 0.4299], ["S", "1b", "1/3", "2/3", 0.5524], ["S", "1b", "1/3", "2/3", 0.9385]], "relaxed_in": "r²SCAN+rVV10", "starting_structure": "a calculated one from the Alexandria database"}, "values": {"r²SCAN_gap_without_the_coupling_eV": 0.82, "r²SCAN_gap_with_the_coupling_eV": 0.8, "valence_top_at": "Γ", "conduction_bottom_at": "H", "valence_spin_splitting_meV": 0, "valence_spin_splitting_coefficient_α_eV_Å": "under 0.05", "conduction_spin_splitting_meV": 3}, "ground_state": {"method": "r²SCAN+rVV10", "program": "dft", "energy_above_hull_meV_per_atom": 10, "magnetic_order": "none"}, "notes_on_the_results": {"notes": ["Without the coupling, neither edge is a threefold level that lies clear of the other bands, so no split-off energy is given.", "Spins at the valence edge: the band's two branches lie within 1 meV of each other. Near Γ they have no splitting that is linear in k, or one with a coefficient under 0.05 eV Å. The fit gives about 0.019, which is too small to be resolved here.", "Spins at the conduction edge: the band's two branches lie 2.9 meV apart. The edge is a valley away from the k-points at which time reversal makes them meet, so it has no linear coefficient.", "The remaining notes are on the crystal's structure and ground state.", "At its size, the gap in r²SCAN+rVV10 is typically 20 to 40% too narrow, by our tests, and can be under half the real one."]}, "run_times": {"this_property": ["r²SCAN single point, 2 runs (12 atoms): 9 s (49 k-points) and 16 s (225 k-points) on 4 vCPUs (AMD EPYC).", "r²SCAN single point with band energies (12 atoms, 144 k-points, bands at 122 k-points): 15 s on 16 vCPUs (AMD EPYC).", "r²SCAN single point with band energies (12 atoms, 144 k-points, bands at 17 k-points): 16 s on 4 vCPUs (AMD EPYC).", "r²SCAN+SOC single point with band energies (12 atoms, 144 k-points, with a search for the band edges over many further k-points): 46 s on 16 vCPUs (AMD EPYC).", "Together these used 19 vCPU-minutes."]}}